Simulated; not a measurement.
{"formula": "OsSi", "space_group": "P2_13", "property": "relaxed structure and ground state", "method": {"name": "r²SCAN0", "program": "dft", "in_general": "The crystal is relaxed with density functional theory in a plane-wave PAW code, using r²SCAN0, a hybrid of r²SCAN with a quarter of exact exchange, with spin. DFT starts from a learned potential's guess (PET-MAD or PET-OMat) where that lies near the starting structure, and from the starting structure too where the guess goes far. A few collinear magnetic orders are tried wherever a moment survives, and the relaxation keeps the starting symmetry unless such an order lowers it. All this is at 0 K, for perfectly ordered crystals, without zero-point energy, spin–orbit coupling, a Hubbard U or long-range dispersion forces. Here r²SCAN relaxes each crystal first and searches its magnetic orders. r²SCAN0 then relaxes it again on a coarser k-mesh, and its energy is corrected to the usual mesh by the change that r²SCAN shows between the two. In HSE06, where we tested it, that leaves an error of about 2 meV per atom in an insulator, and up to 20 in a metal. Where both functionals give a crystal no moments and a gap of over 0.15 eV, and r²SCAN shows that the coarser mesh displaces its structure, that is corrected in the same way."}, "values": {"volume_Å3_per_atom": 13.15, "density_g_per_cm3": 13.79, "formation_energy_eV_per_atom": -0.602, "band_gap_eV": 1.91, "least_direct_gap_eV": 1.98, "magnetic_order": "none"}, "structure": {"cell": {"a": 4.72}, "sites": [["Os", "4a", 0.1255, 0.1255, 0.1255], ["Si", "4a", 0.414, 0.414, 0.414]], "relaxed_in": "r²SCAN0", "starting_structure": "a measured one from the Crystallography Open Database", "before_relaxation": {"space_group": "P2_13", "cell": {"a": 4.729}, "sites": [["Os", "4a", 0.11, 0.11, 0.11], ["Si", "4a", 0.41, 0.41, 0.41]]}}, "measured": ["Measured at an unlisted temperature: a = 4.729 Å (Korst et al., Journal of Physical Chemistry 61, 1541, 1957; COD 1527671). The relaxed volume is 0.6% smaller. In the measured cell, the relaxed fractional coordinates put every atom within 0.13 Å of its measured place."], "notes_on_the_results": {"notes": ["Relaxed OsSi: space group P2_13, 8 atoms in the primitive cell, 13.15 Å³ per atom, 13.79 g/cm³", "Neighbours: Os has 7 Si (1 at 2.36, 3 at 2.40 and 3 at 2.74 Å) and 6 Os at 2.89 Å. Si has 7 Os (1 at 2.36, 3 at 2.40 and 3 at 2.74 Å). The shortest Si–Si distance is 2.94 Å.", "Formation energy: −0.602 eV per atom, from hcp Os (space group P6_3/mmc) and Si (space group Fd-3m).", "Magnetism: no moments. No lower state with moments came from a search in r²SCAN, or from a start with high spins in r²SCAN0.", "r²SCAN had relaxed the crystal to 13.46 Å³ per atom.", "Band gap (r²SCAN0): 1.91 eV, indirect, from a point near k = (0.29, 0, 0) to a point near k = (0.4, 0.05, 0). At their nearest, the two edges' k-points lie 0.16 Å⁻¹ apart. The least direct gap is 1.98 eV, at a point near k = (0.35, 0.04, 0). On this structure r²SCAN's gap is 0.62 eV, and its least direct gap is 0.68 eV. Here k is in the reciprocal axes of the conventional cell."]}, "run_times": {"this_calculation": ["r²SCAN single point, 4 runs (8 atoms): from 5 s (5×5×5 k-mesh) to 10 s (5×5×5 k-mesh, spin-polarised) on 4 vCPUs, summing to 30 s.", "r²SCAN relaxation (8 atoms, 250 k-points, 5 steps): 25 s on 4 vCPUs (Intel Xeon).", "r²SCAN0 single point, 4 runs (8 atoms): from 9 s (128 k-points) to 40 s (5×5×5 k-mesh, spin-polarised) on 16 vCPUs (AMD EPYC), summing to 96 s.", "r²SCAN0 relaxation (8 atoms, 5×5×5 k-mesh, 6 steps): 1.9 min on 16 vCPUs (Intel Xeon).", "r²SCAN single point with band energies, 3 runs (8 atoms, 250 k-points): from 5 s (bands at 17 k-points) to 18 s (bands at 71 k-points) on 4 vCPUs, summing to 33 s.", "r²SCAN0 single point with band energies (8 atoms, 128 k-points, bands at 3 k-points): 19 s on 16 vCPUs (AMD EPYC).", "Together these used 68 vCPU-minutes."]}}